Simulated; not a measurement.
{"title": "H₂(g) + Cl* → H* + HCl(g), at a surface Si atom on Cl-covered Si(001)-2×1, with one P atom just under the site", "sort": "exchange with a surface group", "process": "epitaxy on Si from the vapour, or its doping, pretreatment or contamination", "equation": "H₂(g) + Cl* → H* + HCl(g)", "surface": "Cl-covered Si(001)-2×1, with one P atom just under the site: rows of dimers, eight to a cell. Each dangling bond bears Cl. The site is a surface Si atom. In the equation, * marks a group on the surface.", "molecules": ["hydrogen"], "series": [{"series": "exchange with a surface group, as a guest atom changes (reaction: H₂(g) + Cl* → H* + HCl(g); crystal: Si; face: (001)-2×1; cover of the other sites: Cl; at a surface Si atom)", "what_changes": "a guest atom", "here": "with one P atom just under the site"}, {"series": "exchange with a surface group, as the reaction changes (crystal: Si; face: (001)-2×1; cover of the other sites: Cl; a guest atom: with one P atom just under the site; at a surface Si atom)", "what_changes": "the reaction", "here": "H₂(g) + Cl* → H* + HCl(g)"}], "method": {"slab": "The slab has 7 atomic layers, and was built at the bulk's r²SCAN+rVV10 lattice constants. Its lowest two layers are held, as is the underside's ending of H. The top's reconstruction and cover were chosen, and weren't tested against others. For this record DFT relaxed all but the 64 held atoms of the slab's 160 (Si₁₁₁PH₃₂Cl₁₆), in a periodic cell of 15.37 by 15.37 Å at 90° (2.36 nm²) that is 27.5 Å high.", "dft": "Plane-wave PAW DFT in our DFT code, with a cutoff of 510 eV (around which the plane waves fade out), the single k-point (0.25, 0.25), Gaussian smearing of 0.02 eV and a dipole correction. Each gas is one molecule in a box, at the same cutoff. Structures were converged on r²SCAN+rVV10's own forces, to 0.03 eV/Å unless a doubt says otherwise, by our optimiser, in which a learned potential only chooses the next point. Each energy is then a single point with a search for lower electronic states, magnetic ones included. The values in HSE06-D3(BJ), rev-vdW-DF2 and RPBE are such single points on r²SCAN+rVV10's structures, and not those methods' own minima or saddles. RPBE has no dispersion term, so can put a state that dispersion binds, as it does a large adsorbed molecule, far too high. The values on a finer k-mesh are single points on the same structures. VASP 6.6.1 repeated r²SCAN+rVV10's single points, with its own PAW datasets and a cutoff of 600 eV.", "search": "Paths were searched with the potential PET-MAD (PET-MAD-S 1.6, learned from r²SCAN without spin), with D3(BJ) added. From 1 choice of reacting atoms it relaxed 112 poses with the bonds half made, tried to climb from 16 of them to saddles, and drove the bonds from 10 other starts, and found 26 paths, repeats included. 2 of the lowest paths were then tried in DFT. The record gives one that runs downhill from the gas if there is one, and otherwise the lowest, preferring those without side reactions. Each saddle has a negative curvature in DFT, and was followed down on both sides. A lower path, or another reaction altogether, may exist. Any barrier between the gas and the path's start wasn't searched for in DFT.", "zero_point_terms": "They are harmonic, from the vibrations of 7 atoms at and around the reacting bonds, with all the others held. Each is for r²SCAN+rVV10's own states, and needn't suit a method whose value is between others."}, "known_errors": ["This sort of step hasn't been checked against measurements. Where 17 of our saddles' energies from the gas were set against experiments, mostly for small molecules on silicon and metals, r²SCAN+rVV10 was off by 0.38 eV on average (70% of their mean size), and too low in 16. On the same structures the error was 0.30 eV (55%) in rev-vdW-DF2, 0.28 eV (51%) in RPBE.", "In 94 random steps of this kind, a second search with two to four times the tries found a path more than 0.1 eV lower, or one with no barrier, in 6, where barriers averaged 1.0 eV. Six slower ones hadn't ended, and neither search can find a mechanism that wasn't among its routes.", "On our structures, mostly of non-metals, VASP's single points repeated 133 of r²SCAN+rVV10's barriers to 0.008 eV on average (1% of their mean size), and 159 reaction energies to 0.012 eV (1%). A finer k-mesh moved such values by under 0.01 eV on average (under 1%), and by 0.17 eV at most.", "Energies are electronic ones, extrapolated to no smearing, with no zero-point, thermal or entropy terms and no spin–orbit coupling. They hold for this slab and coverage, and the slab's size wasn't varied for this case."], "reacting_bonds": {"site_and_mechanism": "the two bonds swap partners", "bonds_to_form": ["H161–Si11", "H162–Cl159"], "bonds_to_break": ["H161–H162", "Si11–Cl159"]}, "outcome": "One saddle was found on the path.", "values": [{"quantity": "barrier", "definition": "The energy of the saddle less that of the path's start.", "eV": {"r²SCAN+rVV10": 1.97, "HSE06-D3(BJ)": 1.96, "rev-vdW-DF2": 1.93, "RPBE": 2.33, "r²SCAN+rVV10 on a finer k-mesh": 2.0, "r²SCAN+rVV10 in VASP": 1.98}, "agreement": "The slab's 3 methods with dispersion span 0.04 eV, or 2% of r²SCAN+rVV10's value.", "zero_point_term_to_add_eV": {"r²SCAN+rVV10": 0.04}}, {"quantity": "saddle's energy from the gas", "definition": "The energy of the saddle less that of the reactants apart. It's negative where the saddle lies below the gas's level.", "eV": {"r²SCAN+rVV10": 1.95, "HSE06-D3(BJ)": 1.91, "rev-vdW-DF2": 1.89, "RPBE": 2.34, "r²SCAN+rVV10 on a finer k-mesh": 1.97, "r²SCAN+rVV10 in VASP": 1.95}, "agreement": "The slab's 3 methods with dispersion agree on the sign, and span 0.06 eV, or 3% of r²SCAN+rVV10's value. RPBE, without dispersion, has the same sign as r²SCAN+rVV10.", "zero_point_term_to_add_eV": {"r²SCAN+rVV10": 0.07}}, {"quantity": "reverse barrier", "definition": "The energy of the saddle less that of the path's end.", "eV": {"r²SCAN+rVV10": 1.32, "HSE06-D3(BJ)": 1.35, "rev-vdW-DF2": 1.28, "RPBE": 1.83, "r²SCAN+rVV10 on a finer k-mesh": 1.34, "r²SCAN+rVV10 in VASP": 1.33}, "agreement": "The slab's 3 methods with dispersion span 0.07 eV, or 5% of r²SCAN+rVV10's value.", "zero_point_term_to_add_eV": {"r²SCAN+rVV10": -0.04}}, {"quantity": "adsorption energy", "definition": "The energy of the path's start less that of the reactants apart. It's negative where the gas binds, before it reacts. Only places near the reacting sites were searched.", "eV": {"r²SCAN+rVV10": -0.03, "HSE06-D3(BJ)": -0.05, "rev-vdW-DF2": -0.04, "RPBE": 0.01, "r²SCAN+rVV10 on a finer k-mesh": -0.03, "r²SCAN+rVV10 in VASP": -0.03}, "agreement": "The slab's 3 methods with dispersion agree on the sign, and span 0.02 eV.", "zero_point_term_to_add_eV": {"r²SCAN+rVV10": 0.03}}, {"quantity": "reaction energy", "definition": "The energy of the products apart less that of the reactants apart. It's negative where the step releases energy. The surface after was relaxed from this path's end, and may not be in its lowest form.", "eV": {"r²SCAN+rVV10": 0.79, "HSE06-D3(BJ)": 0.76, "rev-vdW-DF2": 0.78, "RPBE": 0.48, "r²SCAN+rVV10 on a finer k-mesh": 0.79, "r²SCAN+rVV10 in VASP": 0.78}, "agreement": "The slab's 3 methods with dispersion agree on the sign, and span 0.03 eV, or 4% of r²SCAN+rVV10's value. RPBE, without dispersion, has the same sign as r²SCAN+rVV10.", "zero_point_term_to_add_eV": {"r²SCAN+rVV10": 0.08}}, {"quantity": "reaction energy before anything leaves", "definition": "The energy of the path's end less that of the reactants apart.", "eV": {"r²SCAN+rVV10": 0.63, "HSE06-D3(BJ)": 0.56, "rev-vdW-DF2": 0.61, "RPBE": 0.5, "r²SCAN+rVV10 on a finer k-mesh": 0.63, "r²SCAN+rVV10 in VASP": 0.62}, "agreement": "The slab's 3 methods with dispersion agree on the sign, and span 0.07 eV, or 11% of r²SCAN+rVV10's value. RPBE, without dispersion, has the same sign as r²SCAN+rVV10.", "zero_point_term_to_add_eV": {"r²SCAN+rVV10": 0.11}}, {"quantity": "desorption energy of what leaves", "definition": "The energy of the products apart less that of the path's end. It includes the surface's relaxation afterwards, and no barrier to it was searched for.", "eV": {"r²SCAN+rVV10": 0.16, "HSE06-D3(BJ)": 0.2, "rev-vdW-DF2": 0.17, "RPBE": -0.02, "r²SCAN+rVV10 on a finer k-mesh": 0.16, "r²SCAN+rVV10 in VASP": 0.16}, "agreement": "The slab's 3 methods with dispersion agree on the sign, and span 0.04 eV, or 25% of r²SCAN+rVV10's value.", "zero_point_term_to_add_eV": {"r²SCAN+rVV10": -0.03}}], "rate_constants": {"about": "log₁₀ of rates in s⁻¹ over one saddle at one site, by harmonic transition-state theory. Each takes its method's energies, and r²SCAN+rVV10's quantum vibrations of the atoms that the zero-point terms cover, with those under 50 cm⁻¹ raised to that. The spread is that of the methods with dispersion. It isn't the whole error, since tunnelling, other paths, anharmonic motion and the other atoms' entropy are left out. None is given where a barrier is too low for the theory, or from a molecule that the method binds by under 3kT. They haven't been checked against measurements, and aren't rates of growth or etching.", "tables": [{"of": "From the gas over the saddle. It's for a free site and an ideal gas at 1 Torr, and holds while adsorbed molecules mostly desorb again. None is given where they would mostly fill the site.", "rates": [{"celsius": 400, "log10_per_second": {"r²SCAN+rVV10": -10.6, "HSE06-D3(BJ)": -10.3, "rev-vdW-DF2": -10.1, "RPBE": -13.5}, "spread_in_decades": 0.5}, {"celsius": 600, "log10_per_second": {"r²SCAN+rVV10": -7.2, "HSE06-D3(BJ)": -6.9, "rev-vdW-DF2": -6.8, "RPBE": -9.4}, "spread_in_decades": 0.4}, {"celsius": 800, "log10_per_second": {"r²SCAN+rVV10": -5.0, "HSE06-D3(BJ)": -4.8, "rev-vdW-DF2": -4.7, "RPBE": -6.8}, "spread_in_decades": 0.3}, {"celsius": 1000, "log10_per_second": {"r²SCAN+rVV10": -3.5, "HSE06-D3(BJ)": -3.4, "rev-vdW-DF2": -3.3, "RPBE": -5.1}, "spread_in_decades": 0.2}]}]}, "notes": ["HSE06-D3(BJ)'s values are less sure, since the program warned of the surface before the step, the path's start, the saddle, the path's end and the surface after the step (gap may close)."], "states": {"about": "All of these are r²SCAN+rVV10's, unless a key names another method. An atom's number is its place in the cell, and a bonded neighbour is any atom within about 1.3 times the sum of the covalent radii, which at a saddle can be a mere contact. Energies count from the surface before the step, with any arriving gas far away. An imaginary wavenumber is from DFT's curvature along a direction that the optimiser's model gave, so its size is a lower limit. Stiff vibrations are the harmonic ones above 1300 cm⁻¹, of the atoms around the reacting bonds alone. Bader's charges are left out where their basins were doubtful, and on a slab with covalent bonds between like atoms, where their signs can mislead. Löwdin's are on another scale, and are too positive by the electrons that their orbitals miss, as their mean shows. Atoms' moments are Hirshfeld's. A slab's gap and edges are those of the whole thin slab at its k-points, surface states and underside included, so they aren't the material's own. Those points omit Γ, so they can overstate even the slab's gap, and serve only to compare states. Where a molecule has no bound empty level, its LUMO is a state of its box. The dipole is the whole cell's, and is positive where its positive end is on top.", "in_order": [{"state": "the surface before the step", "is": "a minimum", "lengths_Å": {"Si11–Cl159": 2.05}, "bonded_neighbours_Å": {"Si11": "Cl159 2.05, Si27 2.33, Si12 2.40, P23 2.33", "Cl159": "Si11 2.05"}, "loewdin_charges_e": {"Si11": 0.42, "Cl159": -0.19, "mean of all atoms": 0.04}, "moments_muB": {"cell": 1.0}, "gap_eV": {"r²SCAN+rVV10": 0.15, "HSE06-D3(BJ)": 0.32}, "band_edges_from_the_vacuum_eV": {"r²SCAN+rVV10": {"highest_filled": -4.74, "lowest_empty": -4.58}, "HSE06-D3(BJ)": {"highest_filled": -4.78, "lowest_empty": -4.46}}, "dipole_e_Å": -1.17}, {"state": "the arriving gas", "is": "a molecule of H₂", "lengths_Å": {"H161–H162": 0.74}, "stiff_vibrations_per_cm": [4431], "bonded_neighbours_Å": {"H161": "H162 0.74", "H162": "H161 0.74"}, "loewdin_charges_e": {"H161": 0.04, "H162": 0.04, "mean of all atoms": 0.04}, "homo_lumo_gap_eV": {"r²SCAN+rVV10": 10.91, "HSE06-D3(BJ)": 11.48}}, {"state": "the path's start", "is": "a minimum", "energy_eV": -0.03, "lengths_Å": {"H161–Si11": 4.96, "H162–Cl159": 3.53, "H161–H162": 0.74, "Si11–Cl159": 2.05}, "stiff_vibrations_per_cm": [4422], "bonded_neighbours_Å": {"Si11": "Cl159 2.05, Si27 2.33, Si12 2.40, P23 2.33", "Cl159": "Si11 2.05", "H161": "H162 0.74", "H162": "H161 0.74"}, "loewdin_charges_e": {"Si11": 0.42, "Cl159": -0.18, "H161": 0.04, "H162": 0.04, "mean of all atoms": 0.04}, "moments_muB": {"cell": 1.0}, "gap_eV": {"r²SCAN+rVV10": 0.16, "HSE06-D3(BJ)": 0.32}, "dipole_e_Å": -1.17}, {"state": "the saddle", "is": "a saddle", "energy_eV": 1.95, "lengths_Å": {"H161–Si11": 1.72, "H162–Cl159": 1.76, "H161–H162": 0.88, "Si11–Cl159": 2.71}, "angles_deg": {"H162–H161–Si11": 86, "Cl159–Si11–H161": 68, "H161–H162–Cl159": 162, "Si11–Cl159–H162": 44}, "imaginary_wavenumber_per_cm": 641, "stiff_vibrations_per_cm": [1355, 2461], "bonded_neighbours_Å": {"Si11": "H161 1.72, H162 1.88, P23 2.28, Si27 2.30, Si12 2.38, Cl159 2.71", "Cl159": "Si11 2.71", "H161": "H162 0.88, Si11 1.72", "H162": "H161 0.88, Si11 1.88"}, "loewdin_charges_e": {"Si11": 0.38, "Cl159": -0.43, "H161": 0.04, "H162": 0.19, "mean of all atoms": 0.04}, "moments_muB": {"cell": 1.0, "Si11": 0.11}, "gap_eV": {"r²SCAN+rVV10": 0.23, "HSE06-D3(BJ)": 0.42}, "dipole_e_Å": -1.14}, {"state": "the path's end", "is": "a minimum", "energy_eV": 0.63, "lengths_Å": {"H161–Si11": 1.49, "H162–Cl159": 1.29, "H161–H162": 2.87, "Si11–Cl159": 4.26}, "stiff_vibrations_per_cm": [2207, 2862], "bonded_neighbours_Å": {"Si11": "H161 1.49, P23 2.32, Si27 2.34, Si12 2.40", "Cl159": "H162 1.29", "H161": "Si11 1.49", "H162": "Cl159 1.29"}, "loewdin_charges_e": {"Si11": 0.22, "Cl159": -0.2, "H161": -0.01, "H162": 0.26, "mean of all atoms": 0.04}, "moments_muB": {"cell": 1.0}, "gap_eV": {"r²SCAN+rVV10": 0.14, "HSE06-D3(BJ)": 0.31}, "dipole_e_Å": -1.25}, {"state": "the surface after the step", "is": "a minimum", "lengths_Å": {"H161–Si11": 1.49}, "stiff_vibrations_per_cm": [2200], "bonded_neighbours_Å": {"Si11": "H161 1.49, P23 2.32, Si27 2.34, Si12 2.40", "H161": "Si11 1.49"}, "loewdin_charges_e": {"Si11": 0.23, "H161": -0.02, "mean of all atoms": 0.04}, "moments_muB": {"cell": 1.0}, "gap_eV": {"r²SCAN+rVV10": 0.14, "HSE06-D3(BJ)": 0.3}, "band_edges_from_the_vacuum_eV": {"r²SCAN+rVV10": {"highest_filled": -4.69, "lowest_empty": -4.55}, "HSE06-D3(BJ)": {"highest_filled": -4.72, "lowest_empty": -4.42}}, "dipole_e_Å": -1.12}, {"state": "the leaving gas", "is": "a molecule of HCl", "lengths_Å": {"H162–Cl159": 1.28}, "stiff_vibrations_per_cm": [2970], "bonded_neighbours_Å": {"Cl159": "H162 1.28", "H162": "Cl159 1.28"}, "loewdin_charges_e": {"Cl159": -0.19, "H162": 0.28, "mean of all atoms": 0.05}, "homo_lumo_gap_eV": {"r²SCAN+rVV10": 7.77, "HSE06-D3(BJ)": 8.29}}]}, "structures": {"about": "Positions in Å of the reacting groups and the atoms that hold them, with the vacuum along +z. The slab is periodic in its plane, so two bonded atoms may be printed a cell apart. The minima and saddles are r²SCAN+rVV10's.", "the path's start": "Si11 8.40 7.70 14.84; Si12 10.80 7.69 14.93; P23 7.83 5.77 13.67; Si27 7.77 9.63 13.71; Cl159 7.55 7.55 16.70; H161 9.72 5.79 19.22; H162 8.99 5.71 19.35", "the saddle": "Si11 8.48 7.68 14.65; Si12 10.85 7.68 14.85; P23 7.86 5.73 13.63; Si27 7.78 9.67 13.72; Cl159 5.97 7.49 15.67; H161 8.49 7.43 16.36; H162 7.61 7.42 16.31", "the path's end": "Si11 8.37 7.65 14.87; Si12 10.77 7.68 14.93; P23 7.84 5.76 13.63; Si27 7.77 9.61 13.73; Cl159 7.16 8.39 18.89; H161 7.75 7.44 16.19; H162 7.42 9.45 18.21"}, "run_times": ["relaxations with the learned potential PET-MAD and D3(BJ) (160 atoms): 29 s on 8 vCPUs (AMD EPYC).", "search for the step's paths with the learned potential PET-MAD and D3(BJ) (162 atoms): 1,219 s on 16 vCPUs (AMD EPYC).", "r²SCAN+rVV10 relaxation in our DFT code, with the learned potential PET-MAD choosing the steps, 4 runs (160 to 162 atoms): 200 to 292 s each on 16 vCPUs (AMD EPYC).", "r²SCAN+rVV10 single point in our DFT code, with a search for lower electronic states, 7 runs (160 to 162 atoms): 150 to 407 s each on 16 vCPUs (AMD EPYC, Intel Xeon).", "r²SCAN+rVV10 relaxation of a molecule in our DFT code, with the learned potential PET-MAD choosing the steps, 2 runs (2 atoms): 15 to 24 s each on 8 vCPUs (AMD EPYC).", "r²SCAN+rVV10 single point of a molecule in our DFT code, with a search for lower electronic states, 4 runs (2 atoms): 17 to 24 s each on 8 vCPUs (AMD EPYC).", "r²SCAN+rVV10 search for saddles and their ends in our DFT code, with the learned potential PET-MAD choosing the steps (162 atoms): 2,135 s on 16 vCPUs (AMD EPYC).", "rev-vdW-DF2 single point of a molecule in our DFT code, with a search for lower electronic states, 2 runs (2 atoms): 9 to 22 s each on 8 vCPUs (AMD EPYC).", "RPBE single point of a molecule in our DFT code, with a search for lower electronic states, 2 runs (2 atoms): 6 to 7 s each on 8 vCPUs (AMD EPYC).", "HSE06-D3(BJ) single point of a molecule in our DFT code, with a search for lower electronic states, 2 runs (2 atoms): 9 to 14 s each on 8 vCPUs (AMD EPYC).", "rev-vdW-DF2 single point in our DFT code, with a search for lower electronic states (160 atoms): 208 s on 16 vCPUs (AMD EPYC).", "RPBE single point in our DFT code, with a search for lower electronic states (160 atoms): 168 s on 16 vCPUs (AMD EPYC).", "HSE06-D3(BJ) single point in our DFT code, with a search for lower electronic states (160 atoms): 29 s on one H200.", "r²SCAN+rVV10 single point in our DFT code, with a search for lower electronic states (160 atoms): 468 s on 60 vCPUs (Intel Xeon).", "rev-vdW-DF2 single points on 4 structures in our DFT code, with a search for lower electronic states (162 atoms): 973 s on 16 vCPUs (AMD EPYC).", "RPBE single points on 4 structures in our DFT code, with a search for lower electronic states (162 atoms): 780 s on 16 vCPUs (Intel Xeon).", "HSE06-D3(BJ) single points on 4 structures in our DFT code, with a search for lower electronic states (162 atoms): 90 s on one H200.", "r²SCAN+rVV10 single points on 4 structures in our DFT code, with a search for lower electronic states (162 atoms): 1,389 s on 60 vCPUs (AMD EPYC).", "r²SCAN+rVV10 force constants by finite differences in our DFT code, 5 runs (160 to 162 atoms): 1,077 to 2,029 s each on 16 vCPUs (AMD EPYC, Intel Xeon).", "r²SCAN+rVV10 force constants by finite differences in our DFT code, 2 runs (2 atoms): 22 to 28 s each on 8 vCPUs (AMD EPYC)."]}